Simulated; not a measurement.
{"material": "amorphous SiO₂/largely crystalline HfO₂ with an oxide layer of 50% La and 50% Ra", "family": "dipole layers between amorphous silica and largely crystalline hafnia", "design": {"dopant": "La", "codopant": "Ra", "share": 50}, "added_cations_1e14_per_cm2": {"La": 3.63, "Ra": 3.63}, "method": "Learned potentials made this structure. NEP89 quenched the two films, and PET-MAD relaxed them, and then, with every mass set to 25 u, melted the middle of the stack at 5000 K, held it at 3200 K for 4.5 ps, cooled it to 1400 K in 9 ps and then to 100 K, and relaxed it. r²SCAN at 500 eV (PAW, Γ point, dipole correction) then relaxed it for up to 12 steps, towards 0.12 eV/Å. Atoms tagged 0 stayed where the potentials put them, and those tagged 2 moved as one body. The undoped stacks' and crystalline oxides' values were calculated beforehand in the DFT code, with the same PAW files. A threshold shift is the vacuum step of a blank, which is the same stack with a layer of HfO₂, less this stack's.", "check_against_measurements": "This method missed its check: for six elements, differences between mean shifts were 0.32 V off, where 0.25 was allowed and predicting no change gives 0.44. That supports a large change's direction, and not its size. The other quantities are unchecked. No measured shift was compared for Ra.", "limits": "There is no silicon channel, gate metal or fixed charge, and the layer was put at the interface by hand. The potentials have no explicit long-range electrostatics. PET-MAD's energies favour large dipoles more than r²SCAN's do, so it probably exaggerates differences between layers. The slab's free faces can set its gap. The melt's height is fixed by an assumed volume for each oxide, which the added thickness mostly repeats.", "note": "This is one small glass. Its step scatters from glass to glass by 0.6 to 1.2 V, depending on the layer, so only the mean of many is a prediction. A state's shares are as the DFT code divides it among the atoms, and another division would give other shares.", "zero_of_the_shifts": "The blank only adds HfO₂ to HfO₂, which should shift nothing, yet its vacuum step lies 0.26 ± 0.05 V from that of the stack with no layer, for an unknown cause. So the zero of these shifts is unsure by about that much, and those from the blank were mostly more negative than the measured ones.", "threshold_shift_of_all_cells_V": {"mean": -1.103, "standard_error": 0.084, "cells": 127, "mean_from_the_stack_with_no_layer": -0.842}, "r2SCAN": {"vacuum_step_hafnia_less_silica_eV": -0.483, "slab_gap_eV": 3.953, "highest_filled_state_shares": {"O": 0.84, "Si": 0.0, "Hf": 0.01, "La": 0.12, "Ra": 0.03}, "lowest_empty_state_shares": {"O": 0.58, "Si": 0.09, "Hf": 0.12, "La": 0.13, "Ra": 0.08}, "threshold_shift_V": -0.251, "largest_force_left_eV_per_angstrom": 0.115, "dopants": {"La": {"effective_coordination_number": 5.01, "oxygen_bond_angstrom": 2.406, "share_of_its_oxygens_on_Si": 0.3, "share_of_its_oxygens_on_Hf": 0.7}, "Ra": {"effective_coordination_number": 5.89, "oxygen_bond_angstrom": 2.841, "share_of_its_oxygens_on_Si": 0.3, "share_of_its_oxygens_on_Hf": 0.7}}, "Si_O_Si_bridges": 44, "oxygens_on_one_Si": 8, "O_O_bonds": 0}, "structure_from_the_learned_potentials": {"cell_angstrom": [10.5, 10.5, 30.0], "elements": "O O Si O O O O O O O Si O O O Si Si O O Si Si O O Si Si O O Si O Si Si O Si Si Si Si Si O Si Si O Si O Si O O O O O Si O O O O O O Si O O O O O O O Si O O Si O O O O O O Hf Hf Hf O O O Hf O O O O O Hf O O O Hf Hf Hf O O O Hf O O O O O Hf O O O O O O O Hf O O O O Hf O Hf O O Hf Hf O O O Hf O O O O O Hf O Hf Hf Hf Hf O Hf O O O Hf O Hf La O O Ra O La La O O La O Ra Ra O O O Ra O", "tags": "101000101101001011110110100000111000111111111010111100001000001000010111221122212111221111121222212112122121221211111212211122222221111211122221111111111111111111", "positions_angstrom": [[8.11, 8.7, 10.097], [10.096, 2.97, 6.162], [1.296, 9.848, 11.36], [10.276, 7.886, 8.285], [8.275, 9.634, 7.642], [0.673, 5.413, 7.403], [0.436, 3.462, 10.861], [6.567, 9.819, 5.497], [1.218, 6.325, 9.873], [0.937, 0.905, 11.841], [7.968, 6.648, 6.511], [6.618, 6.524, 10.666], [10.433, 0.871, 7.706], [6.603, 4.826, 8.503], [7.983, 3.943, 14.667], [10.237, 1.318, 6.152], [0.982, 2.949, 13.295], [7.746, 8.326, 12.589], [7.214, 2.729, 11.791], [2.496, 5.681, 10.656], [8.426, 7.992, 5.655], [2.9, 2.503, 11.282], [0.682, 3.781, 14.663], [3.906, 7.888, 8.061], [3.618, 6.837, 10.896], [9.047, 0.356, 5.527], [1.273, 0.52, 8.537], [5.052, 3.951, 6.681], [8.095, 9.594, 6.029], [8.754, 8.41, 8.593], [8.623, 4.983, 10.412], [3.992, 8.399, 10.879], [3.078, 2.844, 9.67], [2.573, 0.771, 5.997], [4.541, 2.48, 7.132], [5.128, 10.182, 6.162], [2.875, 9.345, 11.656], [1.349, 2.49, 11.806], [7.028, 7.996, 11.203], [7.447, 2.905, 15.782], [7.015, 5.07, 10.07], [5.49, 8.668, 11.461], [2.829, 5.29, 13.741], [3.002, 4.473, 9.683], [2.294, 5.191, 12.188], [2.347, 10.496, 7.433], [7.76, 3.482, 13.136], [4.578, 6.407, 7.912], [9.488, 3.628, 10.162], [8.595, 2.427, 10.847], [6.353, 3.837, 10.937], [7.316, 5.375, 14.993], [7.896, 7.128, 8.08], [5.435, 1.147, 6.844], [3.135, 2.264, 6.336], [9.962, 4.317, 7.124], [6.73, 1.262, 12.127], [4.354, 2.448, 8.738], [2.32, 7.533, 7.822], [6.473, 6.124, 6.154], [8.878, 5.3, 6.401], [1.109, 0.936, 5.316], [4.025, 8.825, 9.356], [0.96, 6.769, 8.297], [9.624, 3.639, 8.571], [4.681, 8.892, 7.047], [5.628, 5.337, 7.304], [1.831, 1.963, 9.08], [3.78, 10.468, 5.238], [0.197, 9.018, 12.113], [3.648, 3.966, 14.241], [1.098, 9.958, 9.734], [5.847, 5.653, 22.752], [7.102, 2.151, 24.333], [8.87, 0.348, 19.167], [6.095, 2.421, 20.68], [8.57, 5.656, 22.938], [5.847, 2.152, 22.751], [5.81, 0.403, 24.708], [6.2, 8.793, 17.41], [5.808, 7.408, 24.707], [7.729, 1.695, 19.933], [4.747, 8.892, 18.934], [9.927, 0.362, 21.08], [0.555, 3.904, 24.699], [9.686, 7.404, 23.226], [5.128, 2.471, 18.983], [2.512, 2.505, 19.65], [10.442, 3.846, 20.893], [7.034, 0.842, 15.755], [0.785, 9.109, 20.708], [7.104, 9.15, 24.333], [7.142, 7.223, 20.518], [3.322, 2.154, 22.947], [5.85, 9.149, 22.75], [9.684, 3.904, 23.225], [0.556, 0.403, 24.7], [7.718, 7.378, 17.526], [8.572, 9.153, 22.939], [7.131, 4.189, 20.486], [8.538, 0.578, 17.205], [4.434, 7.406, 23.237], [9.913, 6.023, 18.92], [8.251, 7.402, 24.756], [2.996, 3.904, 24.759], [5.109, 5.504, 18.726], [5.808, 3.906, 24.708], [10.08, 9.088, 19.008], [8.249, 3.904, 24.752], [1.846, 9.153, 24.333], [4.543, 4.019, 21.059], [0.554, 7.404, 24.7], [4.788, 7.69, 16.496], [2.053, 5.151, 19.162], [5.822, 5.704, 20.612], [1.969, 0.107, 20.316], [0.846, 1.969, 20.534], [0.598, 5.648, 22.743], [1.804, 7.527, 20.2], [1.848, 5.652, 24.332], [7.103, 5.654, 24.333], [4.649, 7.382, 21.172], [7.386, 9.382, 19.313], [9.862, 7.413, 21.12], [9.685, 0.405, 23.227], [3.319, 9.156, 22.947], [2.995, 0.404, 24.762], [3.32, 5.655, 22.946], [0.594, 2.152, 22.745], [8.251, 0.402, 24.754], [4.436, 0.405, 23.238], [5.083, 0.401, 20.981], [0.686, 5.767, 20.498], [5.797, 8.966, 20.638], [8.687, 7.583, 19.296], [4.436, 3.906, 23.236], [2.791, 0.692, 16.476], [3.499, 2.366, 15.598], [3.871, 3.711, 16.983], [0.596, 9.149, 22.745], [8.568, 2.153, 22.939], [1.848, 2.153, 24.331], [2.994, 7.404, 24.76], [3.692, 4.011, 19.032], [0.261, 0.526, 16.215], [5.837, 0.267, 17.319], [8.81, 0.489, 14.526], [8.629, 3.799, 18.302], [0.642, 8.902, 16.01], [3.781, 0.585, 18.731], [5.205, 5.518, 15.971], [3.698, 6.545, 14.223], [5.137, 1.404, 14.972], [8.783, 0.033, 12.344], [10.408, 1.682, 18.771], [2.202, 7.432, 17.558], [4.4, 9.3, 14.26], [9.615, 4.086, 14.909], [1.331, 2.814, 15.761], [6.807, 9.286, 15.462], [8.993, 7.673, 14.986], [1.392, 5.252, 14.593]]}, "structure_after_r2SCAN": {"cell_angstrom": [10.5, 10.5, 30.0], "elements": "O O Si O O O O O O O Si O O O Si Si O O Si Si O O Si Si O O Si O Si Si O Si Si Si Si Si O Si Si O Si O Si O O O O O Si O O O O O O Si O O O O O O O Si O O Si O O O O O O Hf Hf Hf O O O Hf O O O O O Hf O O O Hf Hf Hf O O O Hf O O O O O Hf O O O O O O O Hf O O O O Hf O Hf O O Hf Hf O O O Hf O O O O O Hf O Hf Hf Hf Hf O Hf O O O Hf O Hf La O O Ra O La La O O La O Ra Ra O O O Ra O", "tags": "101000101101001011110110100000111000111111111010111100001000001000010111221122212111221111121222212112122121221211111212211122222221111211122221111111111111111111", "positions_angstrom": [[8.087, 8.702, 10.073], [10.096, 2.97, 6.162], [1.303, 9.822, 11.353], [10.276, 7.886, 8.285], [8.275, 9.634, 7.642], [0.673, 5.413, 7.403], [0.446, 3.446, 10.841], [6.567, 9.819, 5.497], [1.208, 6.312, 9.865], [0.957, 0.883, 11.825], [7.968, 6.648, 6.511], [6.608, 6.516, 10.644], [10.433, 0.871, 7.706], [6.603, 4.826, 8.503], [8.086, 3.877, 14.614], [10.237, 1.318, 6.152], [0.984, 2.936, 13.262], [7.754, 8.28, 12.556], [7.255, 2.691, 11.755], [2.496, 5.676, 10.645], [8.426, 7.992, 5.655], [2.906, 2.484, 11.262], [0.766, 3.717, 14.668], [3.906, 7.888, 8.061], [3.617, 6.838, 10.831], [9.047, 0.356, 5.527], [1.273, 0.52, 8.537], [5.052, 3.951, 6.681], [8.095, 9.594, 6.029], [8.754, 8.41, 8.593], [8.635, 4.986, 10.406], [3.992, 8.401, 10.868], [3.072, 2.843, 9.663], [2.573, 0.771, 5.997], [4.541, 2.48, 7.132], [5.128, 10.182, 6.162], [2.877, 9.332, 11.65], [1.353, 2.469, 11.789], [7.015, 7.986, 11.189], [7.484, 2.894, 15.742], [7.023, 5.061, 10.077], [5.487, 8.651, 11.449], [2.908, 5.205, 13.715], [2.992, 4.468, 9.662], [2.315, 5.181, 12.17], [2.347, 10.496, 7.433], [7.915, 3.376, 13.085], [4.578, 6.407, 7.912], [9.496, 3.626, 10.16], [8.6, 2.404, 10.766], [6.379, 3.834, 10.957], [7.425, 5.332, 14.816], [7.896, 7.128, 8.08], [5.435, 1.147, 6.844], [3.135, 2.264, 6.336], [9.962, 4.317, 7.124], [6.747, 1.229, 12.05], [4.354, 2.448, 8.738], [2.32, 7.533, 7.822], [6.473, 6.124, 6.154], [8.878, 5.3, 6.401], [1.109, 0.936, 5.316], [4.028, 8.839, 9.344], [0.96, 6.769, 8.297], [9.624, 3.639, 8.571], [4.681, 8.892, 7.047], [5.628, 5.337, 7.304], [1.828, 1.97, 9.051], [3.78, 10.468, 5.238], [0.209, 8.982, 12.099], [3.681, 3.83, 14.127], [1.104, 9.952, 9.723], [6.141, 5.49, 22.67], [7.396, 1.988, 24.252], [9.089, 0.196, 19.108], [6.323, 2.26, 20.588], [8.864, 5.493, 22.857], [6.142, 1.989, 22.67], [6.104, 0.24, 24.626], [6.427, 8.654, 17.299], [6.102, 7.245, 24.626], [7.98, 1.529, 19.923], [4.975, 8.737, 18.856], [10.166, 0.192, 21.008], [0.849, 3.741, 24.618], [9.98, 7.241, 23.145], [5.347, 2.31, 18.9], [2.734, 2.355, 19.561], [10.673, 3.68, 20.83], [7.162, 0.779, 15.736], [1.016, 8.936, 20.613], [7.398, 8.987, 24.252], [7.381, 7.047, 20.367], [3.616, 1.992, 22.866], [6.144, 8.986, 22.668], [9.978, 3.741, 23.144], [0.85, 0.24, 24.619], [7.966, 7.272, 17.393], [8.866, 8.99, 22.858], [7.348, 4.029, 20.367], [8.679, 0.608, 17.182], [4.728, 7.244, 23.156], [10.147, 5.858, 18.822], [8.545, 7.239, 24.675], [3.29, 3.741, 24.678], [5.304, 5.37, 18.644], [6.102, 3.743, 24.627], [10.32, 8.943, 18.902], [8.543, 3.741, 24.67], [2.141, 8.99, 24.252], [4.779, 3.866, 20.984], [0.848, 7.241, 24.619], [5.002, 7.562, 16.416], [2.286, 4.993, 19.09], [6.062, 5.541, 20.517], [2.201, -0.053, 20.252], [1.079, 1.809, 20.44], [0.892, 5.485, 22.662], [2.032, 7.355, 20.148], [2.142, 5.489, 24.25], [7.397, 5.491, 24.251], [4.918, 7.223, 21.108], [7.623, 9.237, 19.226], [10.088, 7.267, 21.032], [9.979, 0.242, 23.146], [3.614, 8.993, 22.866], [3.289, 0.242, 24.681], [3.614, 5.492, 22.864], [0.888, 1.989, 22.664], [8.545, 0.24, 24.673], [4.73, 0.242, 23.157], [5.318, 0.239, 20.908], [0.9, 5.6, 20.393], [6.034, 8.805, 20.534], [8.933, 7.424, 19.157], [4.73, 3.743, 23.155], [2.944, 0.59, 16.384], [3.635, 2.274, 15.528], [4.052, 3.588, 16.91], [0.891, 8.986, 22.664], [8.862, 1.99, 22.858], [2.143, 1.99, 24.25], [3.288, 7.241, 24.679], [3.92, 3.861, 18.962], [0.412, 0.39, 16.15], [5.996, 0.131, 17.272], [8.913, 0.492, 14.469], [8.88, 3.575, 18.208], [0.798, 8.816, 15.902], [3.987, 0.424, 18.658], [5.389, 5.407, 15.905], [3.818, 6.426, 14.185], [5.278, 1.337, 14.923], [8.773, -0.008, 12.343], [10.653, 1.503, 18.7], [2.392, 7.259, 17.482], [4.458, 9.202, 14.317], [9.702, 4.029, 14.945], [1.446, 2.723, 15.716], [6.991, 9.236, 15.396], [9.203, 7.519, 14.776], [1.484, 5.186, 14.598]]}, "run_times": ["melt and quench of 2 cells with the learned potential PET-MAD, 64 runs (162 atoms): 2,928 to 5,736 s each on 4 vCPUs (AMD EPYC, Intel Xeon).", "r²SCAN relaxation, 128 runs (162 atoms): 255 to 2,929 s each on 16 vCPUs (AMD EPYC, Intel Xeon).", "HSE06 single point, 4 runs (162 atoms): 498 to 577 s each on 16 vCPUs (AMD EPYC)."]}